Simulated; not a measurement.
{"formula": "Tl2Cu(SeO4)2·6H2O", "space_group": "P2_1/c", "property": "magnetic ground state among collinear orders", "method": {"name": "r²SCAN", "program": "dft", "known_error": "On insulators without a U in our tests, it told rightly whether a magnet has a net moment or is an antiferromagnet in 124 of 135, missed measured ordered moments by 0.4 μB on average, and gave an order to 9 of 22 that really have none. Its competing phases and elements may have used any of our builds. Put on one zero, their energies agreed within 0.13 meV per atom in nine of ten, but about one magnetic run in fifty ended in another state."}, "notes": ["The moments are spins alone, and a site's is that within a sphere whose radius is about 0.4 of its atom's shortest bond.", "The values with spin–orbit coupling rest on a further run, with no atom moved and the spins started along c. All the others leave it out.", "This is the lowest state found from seven collinear starts."], "caution": "Some of these results are doubtful; see the notes after them.", "structure": {"cell": {"a": 6.3, "b": 12.478, "c": 9.357, "beta": 104.55}, "sites": [["Tl", "4e", 0.3458, 0.1502, 0.6272], ["Cu", "2a", 0, 0, 0], ["H", "4e", 0.0105, 0.1905, 0.8328], ["H", "4e", 0.0707, 0.6011, 0.785], ["H", "4e", 0.0873, 0.1211, 0.2305], ["H", "4e", 0.3137, 0.636, 0.5332], ["H", "4e", 0.3101, 0.0861, 0.1922], ["H", "4e", 0.3257, 0.5559, 0.4046], ["Se", "4e", 0.2719, 0.6364, 0.1067], ["O", "4e", 0.031, 0.6706, 0.1332], ["O", "4e", 0.0388, 0.1166, 0.8076], ["O", "4e", 0.1564, 0.1071, 0.1489], ["O", "4e", 0.2424, 0.5657, 0.955], ["O", "4e", 0.2837, 0.5613, 0.4993], ["O", "4e", 0.4078, 0.5614, 0.2462], ["O", "4e", 0.4179, 0.7451, 0.0994]], "relaxed_in": "r²SCAN", "starting_structure": "a calculated one from the Materials Project"}, "values": {"magnetic_order": "ferromagnetic", "kind_of_order_is_decided_in_this_method": false, "net_moment_μB_per_formula_unit": 1.0, "magnetisation_T": 0.033, "site_moments_μB": {"Cu": 0.75}, "with_spin_orbit": {"sizes_of_spin_moments_μB": {"Cu": 0.75}, "net_spin_moment_μB_per_formula_unit": 1.0}, "without_it_on_the_same_k_points": {"sizes_of_spin_moments_μB": {"Cu": 0.75}, "net_spin_moment_μB_per_formula_unit": 1.0}}, "ground_state": {"method": "r²SCAN", "program": "dft", "energy_above_hull_meV_per_atom": 0}, "notes_on_the_results": {"notes": ["The lowest orders that were compared lie within 1 meV per magnetic atom of each other, so in this method the crystal would order only below about 10 K, if at all, unless other pairs of spins couple more strongly.", "The magnetic order is undecided, since the lowest states are too close to rank with confidence. One of them has opposed spins and no net moment, and the values are for another.", "Without a U, the gap in r²SCAN of a compound with moments on an open d shell can be several times too narrow."]}}